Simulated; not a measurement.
{"formula": "Ca5Te3O14", "space_group": "Cmce", "property": "large polarons", "method": {"name": "r²SCAN, by Fröhlich's model and Feynman's solution of it, from the band masses, the Born charges and the vibrations at Γ", "program": "dft", "known_error": "In our tests on six simple semiconductors and halides, the electrons' coupling lay within 20% of the value that follows from measurements in five (listed by Devreese, arXiv:cond-mat/0004497) and was half of it in CuCl (whose measured phonon we took from memory), and holes, edges of d or f bands and compounds of Pb, Bi or Po weren't tested."}, "notes": ["Spin–orbit coupling is left out. Where an edge is made of the levels of Te, other than s levels, it can change that carrier's mass severalfold, and the other values change with the mass.", "Masses are in electron masses, at the polar phonons' energy from each band edge, and α is the Fröhlich coupling. The model leaves out short-range forces, which can trap a carrier whatever its α.", "Here k is in the reciprocal vectors of the cell that is given.", "The remaining notes are on the crystal's structure and ground state.", "The gap in r²SCAN is typically 20 to 30% too narrow, by our tests."], "structure": {"cell": {"a": 10.443, "b": 10.397, "c": 10.477}, "sites": [["Ca", "4a", 0, 0, 0], ["Ca", "8e", 0.25, 0.0178, 0.25], ["Ca", "8f", 0, 0.2457, 0.7738], ["Te", "4b", 0.5, 0, 0], ["Te", "8c", 0.25, 0.25, 0], ["O", "8f", 0, 0.0552, 0.6695], ["O", "16g", 0.1272, 0.1206, 0.4367], ["O", "16g", 0.143, 0.1798, 0.1295], ["O", "16g", 0.165, 0.1317, 0.8879]], "relaxed_in": "r²SCAN", "starting_structure": "a calculated one from the Materials Project"}, "values": {"electron_frohlich_coupling": 2.91, "electron_polaron_binding_meV": 152, "electron_polaron_mass_m_e": 0.95, "hole_frohlich_coupling": null, "hole_polaron_binding_meV": null, "hole_polaron_mass_m_e": null, "mean_longitudinal_polar_phonon_meV": 50}, "ground_state": {"method": "r²SCAN", "program": "dft", "energy_above_hull_meV_per_atom": 0, "magnetic_order": "none"}, "notes_on_the_results": {"notes": ["ε∞ is 3.57 and ε₀ is 19.4, and 1/ε∞ − 1/ε₀, as a mean over directions, is 0.228. The longitudinal polar modes that screen most lie between 15 and 100 meV. One mean stands for them only roughly.", "Electrons, at Γ: the conductivity mass is 0.52, and α uses ⟨√m⟩² = 0.52. Summed over the polar modes, α is 2.91, and with a mean phonon of 50 meV the length √(ħ/2mω) is 12.1 Å. The polaron is bound by 152 meV, and its mass is 0.95.", "Holes, at the zone-boundary point k = (1, 0, 0): their bands are flat in some direction, so they have no mass, and the model doesn't apply."]}, "run_times": {"this_property": ["r²SCAN DFPT Γ-point phonons, permittivity and Born charges with their ground state (44 atoms, 32 k-points, further k-points of its own for the field's response): 2.1 min on 16 vCPUs (AMD EPYC).", "r²SCAN single point with band energies, 2 runs (44 atoms, 3×3×3 k-mesh, bands at 56 k-points): 37 to 52 s each on 16 vCPUs (Intel Xeon).", "Together these used 58 vCPU-minutes."]}}